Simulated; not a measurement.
{"property": "XPS core-level shifts at a defect", "host": "rhombohedral LaAlO₃", "formula": "LaAlO3", "space_group": "R-3c", "defect": "Mg on a site of Al next to an interstitial H", "symbol": "Mg_Al–H_i(0)", "charge": 0, "series": ["Core-level shifts of Mg in rhombohedral LaAlO₃", "Core-level shifts of the host's atoms around a guest on a site of Al next to an interstitial H in rhombohedral LaAlO₃"], "method": "Every value is calculated by DFT, and not measured, in the plane-wave PAW program VASP 6.6.1. The cell has 160 sites, on a lattice from r²SCAN in our DFT code, with one mean-value k-point, a cutoff of 410 eV and the PAW files Al_GW, H, La, Mg_GW and O. The start is the lowest state of this charge in an earlier search of many sites, shapes and spins, in r²SCAN and HSE06. Its relaxation is in the meta-GGA r²SCAN, as a closed shell. That state's bonds, charges and core levels are used to choose at most three atoms, within 5.5 Å of the defect. On that structure, r²SCAN, the screened hybrid HSE06 and the GGA PBEsol give each one's binding energy as the difference of two total energies (ΔSCF), without and with a whole core hole. Its electron leaves the cell, the valence electrons relax, and the atoms and the other core electrons are held. The hole has no spin, and there is no spin–orbit coupling. Such an energy holds a constant of the PAW file, so only its shift is given, from a reference in the same supercell. Our own code aligns each cell with the perfect one by its far atoms' core levels, and takes out the potential of a charged defect's images, as Kumagai and Oba's point charges (Phys. Rev. B 89, 195205) in the crystal's calculated static permittivity. Bader charges are from critic2, with the smooth valence density summed in the whole density's basins, so they can differ from all-electron ones. The warm-ups start from neutral atoms' density, which in a charged cell draws a harmless warning from VASP's mixer (BRMIX).", "definitions": "A positive shift is to a higher binding energy. It's that between two peaks of one sample, with one Fermi level, in the limit of few defects. A defect that moves the Fermi level also moves all the peaks together, which isn't counted. A charged defect's own potential is counted, with no screening by free carriers or by a nearby defect of the other sign. The initial-state part is from the Kohn–Sham core level in the ground state, and the screening part is the rest, which is negative where the electrons screen the hole better than at the reference. The final state is the one that an SCF with a closed shell reached, and there are no satellites, widths or intensities. Few atoms lie beside a dilute defect, so a shift doesn't show that its peak could be seen. A small v is a vacancy.", "lab_check": "This method missed its lab check, whose mark was a mean miss of 25%. On 36 shifts of a host's atom with one or two known bonds changed, r²SCAN's mean miss was 0.63 eV, or 56% of the measured shifts' mean size (59% in HSE06 and 52% in PBEsol). Of the 34 that were measured at 0.3 eV or more, it gave 33 the right sign and 1 almost no shift, but it gave the smaller shift of Si–H in silicon the wrong sign. All are lines of O, C, Si, Ge or As, so no metal's line was checked, and none was measured at a lone defect in a bulk crystal. They are of the same bond at a surface, at an interface or in a film, where its strain, screening and charge differ. Our shift was too large in 13 of the 14 where our defect was charged (mostly O–H), and too small in 15 of the 22 where it was neutral. On 6 shifts between two forms of a guest, mostly in heavily doped or implanted samples, r²SCAN's mean miss was 2.55 eV (89%), with every sign right. Most of that miss is from two shifts in SiO₂ between forms of opposite charge, which it made about 2.5 times too large.", "known_error": "In our tests in r²SCAN, a cell about twice as large moved 35 shifts at 16 charged defects by a mean 0.02 eV (1.5% of their mean size) and at most 0.08, and 12 shifts at 6 neutral ones by a mean 0.04 eV (6%) and at most 0.15, at a deep defect in silicon. A cutoff of 600 eV with harder PAW files for the light elements moved 20 shifts by a mean 0.01 eV (0.7%). Like atoms' core levels in the perfect cells differ by up to 0.04 eV, and mostly by under 0.01, so a shift of under 0.1 eV means little. Searching 61 defects again, with three times the random moves, found a lower state at 7 of their 183 stable charges (4%).", "notes": ["H has no core level.", "In our test on one pair of gas molecules, the frozen core of this PAW file for Mg made the Mg 2p shift 13% larger than all-electron ΔSCF's in PySCF."], "lines": [{"line": "Mg 2p", "atom": "Mg2", "which": "the defect's own Mg", "neighbours_in_r²SCAN": "1 H at 1.88 Å and 6 O at 1.91 to 2.10 Å", "Bader_charge_in_r²SCAN_e": 1.65, "against": "the line of Mg_Al(-1) in the same crystal", "shift_eV": {"r²SCAN": 0.44, "HSE06": 0.45, "PBEsol": 0.42}, "agreement_between_methods": "The three methods agree on the sign. They span 0.03 eV, or 7% of their mean size.", "parts_in_r²SCAN_eV": {"initial_state": 0.46, "screening": -0.02}, "alignment_and_images_included_in_r²SCAN_eV": 0.15, "reference_sites_in_r²SCAN": [{"neighbours": "6 O at 2.00 Å", "Bader_charge_e": 1.66}]}, {"line": "O 1s", "atom": "O3", "which": "an O that is bonded to H, and is on or near a site of its own, 1.0 Å from the nearest part of the defect", "neighbours_in_r²SCAN": "1 H at 0.99 Å, 1 Al at 1.90 Å, 1 Mg at 2.10 Å and 4 La at 2.56 to 2.98 Å", "Bader_charge_in_r²SCAN_e": -1.46, "against": "the line of O in the perfect crystal", "shift_eV": {"r²SCAN": 2.19, "HSE06": 2.19, "PBEsol": 1.99}, "agreement_between_methods": "The three methods agree on the sign. They span 0.20 eV, or 9% of their mean size.", "parts_in_r²SCAN_eV": {"initial_state": 1.61, "screening": 0.58}, "alignment_and_images_included_in_r²SCAN_eV": 0.0, "reference_sites_in_r²SCAN": [{"neighbours": "2 Al at 1.90 Å and 4 La at 2.52 to 2.85 Å", "Bader_charge_e": -1.55}]}, {"line": "O 1s", "atom": "O8", "which": "of the O at and around the defect, the one with the largest negative initial-state shift, which is on or near a site of its own, 2.0 Å from the nearest part of the defect", "neighbours_in_r²SCAN": "1 Al at 1.84 Å, 1 Mg at 2.00 Å and 4 La at 2.54 to 2.87 Å", "Bader_charge_in_r²SCAN_e": -1.52, "against": "the line of O in the perfect crystal", "shift_eV": {"r²SCAN": -0.4, "HSE06": -0.4, "PBEsol": -0.39}, "agreement_between_methods": "The three methods agree on the sign. They span 0.01 eV, or 3% of their mean size.", "parts_in_r²SCAN_eV": {"initial_state": -0.37, "screening": -0.03}, "alignment_and_images_included_in_r²SCAN_eV": 0.0, "reference_sites_in_r²SCAN": [{"neighbours": "2 Al at 1.90 Å and 4 La at 2.52 to 2.85 Å", "Bader_charge_e": -1.55}]}], "structure_in_r²SCAN": {"shape": "One H lies between the sites, with 1 O at 0.99 Å. One Mg lies on a 6-fold site of Al, with 1 H at 1.88 Å and 6 O at 1.91 to 2.10 Å. Those two atoms are 1.88 Å apart.", "largest_force_eV_per_Å": 0.03, "triplet_above_the_closed_shell_at_this_structure_and_k_point_eV": 4.56, "nearest_and_most_shifted_atoms": {"columns": "atom, x, y and z (Å from the defect's middle), Bader charge (e), and initial-state shift (eV; Al 2p, La 3d, Mg 2p and O 1s) from its own site in the perfect crystal, or for one of the defect's own atoms from its reference", "rows": ["H1 0.264 0.872 0.239 +0.59 –", "Mg2 -0.264 -0.872 -0.239 +1.65 +0.46", "O3 -0.414 0.846 0.958 -1.46 +1.61", "O4 1.040 0.366 -1.181 -1.50 -0.02", "O5 -0.001 -2.359 -1.411 -1.52 -0.29", "O6 -1.550 -1.764 0.917 -1.52 -0.34", "O7 -1.740 -0.090 -1.320 -1.52 -0.34", "O8 1.257 -1.394 0.947 -1.52 -0.37", "O9 1.182 2.933 0.840 -1.56 +0.01", "La10 -0.277 2.466 -1.406 +2.13 -0.08", "Al11 -0.220 2.417 2.014 +2.52 +0.08", "La12 2.569 0.777 0.927 +2.13 -0.06", "O13 1.046 1.450 3.075 -1.56 +0.00", "O14 -1.498 3.275 0.890 -1.56 -0.01", "La15 -0.230 -3.848 0.886 +2.14 +0.01", "La16 -2.914 -2.296 -1.292 +2.14 -0.01", "La17 -2.974 0.784 0.859 +2.16 +0.16", "Al18 -0.221 -3.873 -2.411 +2.51 -0.21", "Al19 -2.928 -2.316 1.996 +2.51 -0.19"]}, "references": {"Mg_Al(-1)": "One Mg lies on a 6-fold site of Al, with 6 O at 2.00 Å."}, "primitive_cell_Å": ["-2.6844 1.5498 4.3704", "-2.6844 -1.5498 -4.3704", "0.0000 -3.0997 4.3704"], "supercell_matrix": [[-1, 1, -1], [-1, 1, 3], [3, 1, -1]], "nearest_image_Å": 13.1}, "run_times": ["r²SCAN relaxation in VASP, with core levels and a triplet's single point, 2 runs (160 to 161 atoms): 1,585 to 2,021 s each on 16 vCPUs (AMD EPYC).", "r²SCAN relaxation of the perfect cell in VASP, with core levels (160 atoms): 335 s on 16 vCPUs (Intel Xeon).", "r²SCAN single point in VASP, and its Bader charges in critic2, 3 runs (160 to 161 atoms): 338 to 594 s each on 16 vCPUs (AMD EPYC, Intel Xeon).", "r²SCAN single points without a core hole and with each, in VASP, from a semilocal warm-up, 3 runs (160 to 161 atoms): 681 to 3,067 s each on 16 vCPUs (AMD EPYC, Intel Xeon).", "HSE06 single point without a core hole, in VASP, from a semilocal warm-up, 3 runs (160 to 161 atoms): 1,939 to 2,438 s each on 16 vCPUs (AMD EPYC).", "HSE06 single point with a core hole, in VASP, from a semilocal warm-up, 5 runs (160 to 161 atoms): 1,308 to 3,029 s each on 16 vCPUs (AMD EPYC, Intel Xeon).", "PBEsol single points without a core hole and with each, in VASP, from a semilocal warm-up, 3 runs (160 to 161 atoms): 439 to 784 s each on 16 vCPUs (AMD EPYC).", "PBEsol single point without a core hole, in VASP, from a semilocal warm-up (160 atoms): 353 s on 16 vCPUs (AMD EPYC)."]}